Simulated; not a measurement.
{"formula": "SrYMg2Ni8", "space_group": "R3m", "property": "magnetic moments under pressure", "method": {"name": "r²SCAN, from cells of slightly less and more volume with the shape and atoms relaxed, at 0 K", "program": "dft", "known_error": "In our tests of r²SCAN on three strongly magnetic metals, the net moment's fall with pressure was within 12% of the measured one in two of them, but three times too small in YFe₂, and in 29 crystals whose d ln m/d ln V was 1 or more, another meta-GGA found no magnetic order in half, and typically differed by a factor of two in the rest."}, "caution": "The crystal's structure or ground state is in some doubt; see the notes after the results.", "values": {"log_moment_slope_with_log_volume": 1.64, "hydrostatic_bulk_modulus_GPa": 116}, "structure": {"cell": {"a": 4.958, "c": 24.328}, "sites": [["Sr", "3a", 0, 0, 0], ["Y", "3a", 0, 0, 0.4993], ["Mg", "3a", 0, 0, 0.3752], ["Mg", "3a", 0, 0, 0.8744], ["Ni", "3a", 0, 0, 0.1875], ["Ni", "3a", 0, 0, 0.6881], ["Ni", "9b", 0.1631, 0.8369, 0.7725], ["Ni", "9b", 0.1666, 0.8334, 0.2679]], "relaxed_in": "r²SCAN", "starting_structure": "a calculated one, made by putting other elements into a structure from the Materials Project or the Crystallography Open Database and relaxing it with the learned potential PET-OMat"}, "ground_state": {"method": "r²SCAN", "program": "dft", "energy_above_hull_meV_per_atom": 67, "magnetic_order": "ferromagnetic", "kind_of_order_is_decided_in_this_method": false}, "notes_on_the_results": {"notes": ["With 2% less and more volume (steps of 0.02 in ln V), and the shape and atoms relaxed, in the same magnetic order, the pressure changes by +2.43 and −2.22 GPa, which is a bulk modulus of 116 GPa. Each 1% of volume changes a by 0.33% and c by 0.35%.", "The integral of the spin density's size, which is 0.26 μB per atom, changes by −3.37% when squeezed and by +3.18% when stretched, so d ln m/d ln V is 1.64. The net moment changes by −0.033 and +0.028 μB per formula unit.", "The remaining notes are on the crystal's structure and ground state.", "The magnetic order is undecided, since the lowest states are too close to rank with confidence. DFT often gives a metal weak moments that the real one lacks, so this one's may not be real."]}, "run_times": {"this_property": ["r²SCAN relaxation in a fixed cell, 5 runs (12 atoms, 500 k-points, spin-polarised): from 28 s (3 steps) to 3.0 min (4 steps) on 16 vCPUs, summing to 6.5 min."]}}